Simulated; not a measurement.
{"formula": "CuRh3O6", "space_group": "R3", "property": "magnetocrystalline anisotropy and orbital moments", "method": {"name": "r²SCAN with spin–orbit coupling, by second variation with a local stand-in for r²SCAN's exchange–correlation kernel in the spins' response", "program": "dft", "known_error": "On 20 ferromagnetic metals in our tests, given their measured structures and orders, it had the measured easy direction for 15 and the anisotropy constant within a factor of two for 10, but another order can reverse its sign."}, "notes": ["These values belong to the calculated collinear order, which may well not be the real one, and another order would have others.", "The finest k-mesh has 3,456 points, with 68 empty bands and a smearing of 0.1 eV.", "An element's sites are numbered as they come in the structure.", "The remaining notes are on the crystal's structure and ground state.", "r²SCAN+U can choose the wrong magnetic order, or give one to a crystal that really has none."], "caution": "The crystal's structure or ground state is in some doubt; see the notes after the results.", "structure": {"cell": {"a": 5.105, "c": 13.781}, "sites": [["Cu", "3a", 0, 0, 0], ["Rh", "3a", 0, 0, 0.2015], ["Rh", "3a", 0, 0, 0.5089], ["Rh", "3a", 0, 0, 0.7064], ["O", "9b", 0.0015, 0.6949, 0.1073], ["O", "9b", 0.0356, 0.3642, 0.2728]], "relaxed_in": "r²SCAN+U (U = 3 eV on Cu)", "starting_structure": "a calculated one from the Alexandria database"}, "values": {"anisotropy_constant_MJ_per_m3": null}, "ground_state": {"method": "r²SCAN+U", "program": "dft", "energy_above_hull_meV_per_atom": 75, "magnetic_order": "ferromagnetic"}, "notes_on_the_results": {"notes": ["None of the figures below is given as a value, since it is an oxide or a halide that comes out as a metal, which is often false and then spoils the anisotropy.", "Spin–orbit coupling is added to the collinear state by second variation. In r²SCAN the spin moments within atomic spheres are Cu 0.72, Rh1 0.14, Rh2 0.24, Rh3 0.12, O1 0.12, O2 0.11 μB. This calculation leaves out the U, so its moments and gap differ from the ground state's. The net spin moment gives μ₀M = 0.22 T.", "The easy axis comes out as c. Spins at right angles to it, along a, cost 0.41 meV per magnetic atom more, so K = 0.64 MJ/m³, to within about 0.03 from the k-points and their smearing.", "Orbital moments within atomic spheres, in second variation, with the spins along c and then along a, and positive where parallel to the atom's spin: Cu 0.051 and 0.052; Rh1 0.013 and 0.022; Rh2 0.019 and 0.029; Rh3 0.014 and 0.023; O1 0.002 and 0.004; O2 0.003 and 0.001 μB.", "The remaining notes are on the crystal's structure and ground state.", "The Cu and Rh ions lie on a symmetry axis and, by a rough count from the net moment, may have their d level partly filled, and no run started from a Jahn–Teller distortion that alternates from ion to ion. So r²SCAN+U could have missed a gap that needs such a distortion, or an order of the orbitals or charges.", "The crystal comes out as a metal with its U, which suits insulators: a U favours moments, and an order of charges or orbitals that would open a gap can be missed."]}, "run_times": {"this_property": ["r²SCAN single point with force-theorem magnetic anisotropy, 2 runs (10 atoms, 432 k-points, spin-polarised): 63 s and 2.6 min (3,456-point k-mesh for the non-self-consistent bands) on 16 vCPUs (Intel Xeon).", "pymatgen, Ewald sums of magnetic dipoles: 1 s on 4 vCPUs (Intel Xeon).", "Together these used 59 vCPU-minutes."]}}